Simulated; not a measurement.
{"material": "amorphous Hf₀.₆Ga₀.₄O₁.₈ on Si", "family": "amorphous insulators on silicon, germanium and other cubic channels", "design": {"channel": "Si", "host": "Hf", "guest": "Ga", "share": 0.4, "nitrogen": 0}, "what": "one periodic stack of amorphous Hf₀.₆Ga₀.₄O₁.₈ and Si(001), with two interfaces", "formula": "Ga16Hf24O88Si88", "method": "A stack is periodic, with two abrupt interfaces on Si(001), and has no native oxide, interlayer, hydrogen or fixed charge. The insulator has just enough extra anions to take the electrons of the faces' cut bonds. The insulator was melted and quenched between the faces by the learned potential PET-MAD, with every mass set to 25 u, under restraints that keep the channel whole, its back bonds free of anions, the anions apart and the film unpolarised. Then r²SCAN relaxed it for up to about eight steps at one k-point, with the channel's inner planes held, and lined up the two sides by the potentials at their atoms. The insulator's edges are medians over 6 cells of the glass alone, which PET-MAD quenched and r²SCAN relaxed. They are from PBE0 with 1/ε∞ of exact exchange, in one snapshot of PET-MAD's zero-point and 300 K vibrations. The channel's edges are HSE06's at r²SCAN's lattice, with the valence edge raised as spin–orbit coupling raises r²SCAN's. The code is our DFT code, but for the channel's lattice and spin–orbit shift and the glass's ε∞, which are VASP's.", "check_against_measurements": {"summary": "This method failed its check, against internal photoemission from one group on 12 channels and photoemission from seven groups on silicon. Between channels, a change in the insulator's conduction edge over the channel's valence edge was 0.68 eV off (root mean square), where 0.5 was allowed and predicting no change gives 0.70. A change of insulator was 0.69 eV off for electrons, against 0.64, and 0.87 for holes, against 0.92. Without silica, both were about twice as far off as predicting no change. Against internal photoemission, the conduction edges of insulators other than silica lay 0.5 eV too low on silicon, on average, and 0.5 eV too high on germanium. Barriers for holes were 0.7 eV too high on average, and Al₂O₃'s and HfO₂'s on silicon 0.9 to 2.3 eV too high. Nine of the alloy channels weren't compared, SiGe among them. The channel's gap, which the barrier for electrons subtracts, is unchecked, as are the density, the permittivity and the bonds.", "properties": {}}, "caveats": ["The potential feels no long-range field, and it sets where the ions near the interface end up, and so the interface's dipole. Melting eight pairs again in r²SCAN moved their mean barriers by up to 0.7 eV, and the standard errors leave that out.", "A stack has a gap if r²SCAN gives it over 0.3 eV at its one k-point. The others are averaged in, and the mean is unsound if they are the majority.", "By our own rule, a cell is partly crystallised if its cations' strongest Bragg peak is over half a perfect crystal's. Glassy ones have 0.15 to 0.4 of it, and some lie between.", "The hybrid's gaps of these glasses can miss those of real films by about 2 eV either way. Silica's is 9.9 eV against a measured 8.9 (Afanas'ev and Stesmans, 2000)."], "against_photoemission": "This very pair wasn't compared. In the check's HfO₂ on Si, the insulator's conduction edge over the channel's valence edge is 0.65 eV below the median of 3 series of measurements (whose values span 0.1 eV), and the barrier for holes is 1.12 eV above the median of 6 series of measurements (whose values span 0.6 eV). In the check's Hf₀.₇Si₀.₃O₂ on Si, the insulator's conduction edge over the channel's valence edge is 0.37 eV below the median of 2 series of measurements (whose values span 0.5 eV), and the barrier for holes is 1.20 eV above the median of 2 series of measurements (whose values span 0.6 eV). In the check's Hf₀.₉Si₀.₁O₂ on Si, the insulator's conduction edge over the channel's valence edge is 0.25 eV below one group's measured value, and the barrier for holes is 0.63 eV above one group's measured value. This design may miss by another amount.", "this_stack": {"electron_barrier_ev": 0.636, "hole_barrier_ev": 4.023, "r2scan_gap_at_one_k_point_ev": 0.748}, "mean_of_all_stacks": {"electron_barrier_ev": 0.793, "hole_barrier_ev": 3.866, "percent_with_a_gap": 90.0}, "partly_crystallised": false, "strongest_bragg_peak_of_the_cations": 0.262, "mean_atom_of_the_channel_faces": {"bonds_to_insulator_anions": 2.0, "bonds_to_insulator_cations": 0.0, "bonds_along_the_face": 0.0, "share_with_under_four_bonds": 0.0}, "largest_force_left_ev_angstrom": 0.169, "quench_ps": 14.4, "structure_from_learned_potential": {"lattice_angstrom": [[10.88, 0.0, 0.0], [0.0, 10.88, 0.0], [0.0, 0.0, 29.747]], "sites_fractional": [["Si", 0.9808, 0.9753, 0.4572], ["Si", 0.2631, 0.2728, 0.4521], ["Si", 0.0302, 0.5416, 0.4651], ["Si", 0.2499, 0.7399, 0.4637], ["Si", 0.5137, 0.0425, 0.4585], ["Si", 0.7253, 0.2427, 0.4483], ["Si", 0.4788, 0.4738, 0.4549], ["Si", 0.7708, 0.7693, 0.4652], ["Si", 0.1173, 0.388, 0.4143], ["Si", 0.3718, 0.1302, 0.4082], ["Si", 0.1314, 0.8725, 0.4144], ["Si", 0.3764, 0.6279, 0.4138], ["Si", 0.6206, 0.382, 0.4052], ["Si", 0.876, 0.1232, 0.4119], ["Si", 0.6222, 0.8781, 0.4193], ["Si", 0.8783, 0.6321, 0.4163], ["Si", 0.0003, 0.2532, 0.3676], ["Si", 0.2487, 0.9983, 0.3662], ["Si", 0.0028, 0.7512, 0.3673], ["Si", 0.2501, 0.5031, 0.3669], ["Si", 0.499, 0.2507, 0.3627], ["Si", 0.7467, 0.9973, 0.3676], ["Si", 0.5031, 0.7537, 0.3688], ["Si", 0.757, 0.5075, 0.3666], ["Si", 0.125, 0.125, 0.32], ["Si", 0.375, 0.375, 0.32], ["Si", 0.125, 0.625, 0.32], ["Si", 0.375, 0.875, 0.32], ["Si", 0.625, 0.125, 0.32], ["Si", 0.875, 0.375, 0.32], ["Si", 0.625, 0.625, 0.32], ["Si", 0.875, 0.875, 0.32], ["Si", 0.0, 0.0, 0.2743], ["Si", 0.25, 0.25, 0.2743], ["Si", 0.0, 0.5, 0.2743], ["Si", 0.25, 0.75, 0.2743], ["Si", 0.5, 0.0, 0.2743], ["Si", 0.75, 0.25, 0.2743], ["Si", 0.5, 0.5, 0.2743], ["Si", 0.75, 0.75, 0.2743], ["Si", 0.125, 0.375, 0.2286], ["Si", 0.375, 0.125, 0.2286], ["Si", 0.125, 0.875, 0.2286], ["Si", 0.375, 0.625, 0.2286], ["Si", 0.625, 0.375, 0.2286], ["Si", 0.875, 0.125, 0.2286], ["Si", 0.625, 0.875, 0.2286], ["Si", 0.875, 0.625, 0.2286], ["Si", 0.0, 0.25, 0.1829], ["Si", 0.25, 0.0, 0.1829], ["Si", 0.0, 0.75, 0.1829], ["Si", 0.25, 0.5, 0.1829], ["Si", 0.5, 0.25, 0.1829], ["Si", 0.75, 0.0, 0.1829], ["Si", 0.5, 0.75, 0.1829], ["Si", 0.75, 0.5, 0.1829], ["Si", 0.125, 0.125, 0.1371], ["Si", 0.375, 0.375, 0.1371], ["Si", 0.125, 0.625, 0.1371], ["Si", 0.375, 0.875, 0.1371], ["Si", 0.625, 0.125, 0.1371], ["Si", 0.875, 0.375, 0.1371], ["Si", 0.625, 0.625, 0.1371], ["Si", 0.875, 0.875, 0.1371], ["Si", 0.9976, 0.0036, 0.0899], ["Si", 0.2487, 0.252, 0.0899], ["Si", 0.0044, 0.4967, 0.0904], ["Si", 0.2541, 0.7465, 0.0909], ["Si", 0.5033, 0.9964, 0.09], ["Si", 0.7531, 0.2454, 0.089], ["Si", 0.5035, 0.4961, 0.092], ["Si", 0.7502, 0.7484, 0.0911], ["Si", 0.1274, 0.38, 0.0402], ["Si", 0.376, 0.1215, 0.0464], ["Si", 0.1283, 0.8746, 0.0479], ["Si", 0.3811, 0.6196, 0.0456], ["Si", 0.626, 0.3703, 0.0452], ["Si", 0.8747, 0.1253, 0.0382], ["Si", 0.6271, 0.8704, 0.0425], ["Si", 0.878, 0.6209, 0.0468], ["Si", 0.0295, 0.2314, 0.9932], ["Si", 0.2324, 0.0156, 0.0015], ["Si", 0.9882, 0.7653, 0.0043], ["Si", 0.2802, 0.4833, 0.9954], ["Si", 0.48, 0.2627, 0.0009], ["Si", 0.7743, 0.9647, 0.9947], ["Si", 0.5272, 0.7154, 0.9984], ["Si", 0.7398, 0.5106, 0.0011], ["O", 0.1288, 0.1202, 0.9919], ["Hf", 0.7301, 0.8933, 0.7424], ["O", 0.8707, 0.6617, 0.589], ["Hf", 0.207, 0.9788, 0.6259], ["Hf", 0.7979, 0.4463, 0.8876], ["Ga", 0.3464, 0.3831, 0.6181], ["Ga", 0.3312, 0.151, 0.5364], ["O", 0.7722, 0.884, 0.6149], ["O", 0.8196, 0.0281, 0.7108], ["O", 0.9774, 0.5026, 0.5141], ["Hf", 0.5376, 0.3298, 0.7575], ["O", 0.9803, 0.8131, 0.8651], ["O", 0.3445, 0.3272, 0.759], ["O", 0.4251, 0.6616, 0.6877], ["O", 0.3884, 0.2894, 0.5681], ["Ga", 0.0502, 0.2591, 0.7616], ["Ga", 0.0168, 0.751, 0.7362], ["Hf", 0.0897, 0.6873, 0.897], ["O", 0.1461, 0.2878, 0.8274], ["O", 0.4405, 0.7741, 0.8007], ["O", 0.6076, 0.861, 0.6853], ["O", 0.0883, 0.8865, 0.7703], ["O", 0.4724, 0.7271, 0.9477], ["Hf", 0.6711, 0.034, 0.5919], ["O", 0.6758, 0.6188, 0.6503], ["O", 0.6398, 0.2144, 0.5667], ["O", 0.3752, 0.3677, 0.4653], ["O", 0.1298, 0.0487, 0.8621], ["O", 0.8166, 0.3438, 0.6464], ["O", 0.6675, 0.0527, 0.8401], ["Hf", 0.91, 0.4962, 0.5749], ["O", 0.9266, 0.5916, 0.882], ["O", 0.716, 0.9812, 0.945], ["Ga", 0.5962, 0.694, 0.6962], ["Ga", 0.797, 0.2368, 0.5426], ["O", 0.8975, 0.0842, 0.8704], ["O", 0.8882, 0.1122, 0.6322], ["O", 0.341, 0.1827, 0.8831], ["O", 0.2472, 0.643, 0.7759], ["O", 0.9566, 0.1433, 0.7937], ["O", 0.3735, 0.3654, 0.9876], ["Hf", 0.9118, 0.9371, 0.6567], ["Hf", 0.7692, 0.2157, 0.6967], ["O", 0.9632, 0.2425, 0.7057], ["Ga", 0.4358, 0.9292, 0.7804], ["O", 0.1228, 0.156, 0.61], ["O", 0.9756, 0.645, 0.7831], ["O", 0.5121, 0.4326, 0.6184], ["Hf", 0.9927, 0.9695, 0.8245], ["Hf", 0.4238, 0.8796, 0.5568], ["Ga", 0.3858, 0.6732, 0.6253], ["O", 0.7239, 0.4607, 0.5766], ["O", 0.5317, 0.2024, 0.9547], ["O", 0.3288, 0.8879, 0.729], ["O", 0.0866, 0.4215, 0.7492], ["O", 0.6139, 0.8952, 0.5509], ["O", 0.9078, 0.3315, 0.8533], ["O", 0.1417, 0.6394, 0.4772], ["O", 0.3065, 0.8221, 0.6153], ["Hf", 0.0368, 0.2125, 0.8764], ["Hf", 0.7007, 0.7345, 0.579], ["O", 0.2771, 0.5435, 0.6205], ["O", 0.684, 0.7707, 0.8542], ["Hf", 0.78, 0.1884, 0.8278], ["O", 0.8203, 0.0684, 0.5462], ["O", 0.2392, 0.3444, 0.6658], ["O", 0.2681, 0.5485, 0.9449], ["Hf", 0.6471, 0.9299, 0.8863], ["O", 0.3084, 0.0739, 0.6722], ["Ga", 0.3029, 0.6935, 0.8325], ["Hf", 0.5099, 0.2785, 0.8941], ["Hf", 0.3017, 0.9864, 0.8875], ["Ga", 0.4244, 0.5828, 0.92], ["O", 0.4906, 0.9973, 0.6119], ["O", 0.3276, 0.793, 0.5065], ["O", 0.0332, 0.4579, 0.6284], ["O", 0.4734, 0.9383, 0.8872], ["O", 0.5327, 0.4944, 0.5053], ["O", 0.7308, 0.7091, 0.5128], ["Hf", 0.0004, 0.0785, 0.5625], ["Hf", 0.3104, 0.2123, 0.8137], ["O", 0.2763, 0.0127, 0.5643], ["O", 0.8869, 0.8662, 0.9869], ["O", 0.1905, 0.1502, 0.7487], ["O", 0.5194, 0.4456, 0.9137], ["O", 0.6908, 0.2919, 0.8756], ["O", 0.7291, 0.5486, 0.8362], ["Ga", 0.1831, 0.9849, 0.732], ["O", 0.4468, 0.0376, 0.5092], ["O", 0.6418, 0.3662, 0.7003], ["O", 0.0329, 0.9291, 0.5998], ["O", 0.2175, 0.2146, 0.4994], ["O", 0.6604, 0.7149, 0.7552], ["O", 0.7646, 0.3233, 0.4928], ["O", 0.4899, 0.272, 0.8228], ["O", 0.8438, 0.8734, 0.7967], ["Ga", 0.2989, 0.7163, 0.7245], ["O", 0.6489, 0.1142, 0.6573], ["O", 0.0919, 0.9472, 0.682], ["O", 0.5708, 0.9894, 0.753], ["O", 0.7916, 0.4567, 0.9537], ["O", 0.473, 0.1872, 0.7137], ["O", 0.7157, 0.2358, 0.7657], ["O", 0.1647, 0.5731, 0.85], ["Ga", 0.3059, 0.2296, 0.7075], ["O", 0.1429, 0.6694, 0.6971], ["Hf", 0.8517, 0.7014, 0.8326], ["Hf", 0.5655, 0.3814, 0.5554], ["Ga", 0.1149, 0.5345, 0.792], ["O", 0.0175, 0.2671, 0.9397], ["O", 0.4311, 0.609, 0.8588], ["Ga", 0.675, 0.4495, 0.6469], ["O", 0.0563, 0.706, 0.961], ["O", 0.529, 0.506, 0.7716], ["O", 0.6412, 0.6193, 0.9899], ["O", 0.8784, 0.8736, 0.4735], ["O", 0.944, 0.2816, 0.5687], ["O", 0.506, 0.7115, 0.585], ["O", 0.8818, 0.7996, 0.7043], ["Ga", 0.1541, 0.5174, 0.6657], ["Hf", 0.5709, 0.6365, 0.8125], ["O", 0.3355, 0.0272, 0.8123], ["Hf", 0.9976, 0.2703, 0.6397], ["Hf", 0.5011, 0.023, 0.6805], ["O", 0.2338, 0.803, 0.8739], ["O", 0.2732, 0.9696, 0.9521], ["O", 0.6232, 0.1434, 0.4675], ["O", 0.0446, 0.0323, 0.5017]]}, "structure_after_r2scan": {"lattice_angstrom": [[10.88, 0.0, 0.0], [0.0, 10.88, 0.0], [0.0, 0.0, 29.747]], "sites_fractional": [["Si", 0.9797, 0.9762, 0.4567], ["Si", 0.2639, 0.2721, 0.4517], ["Si", 0.0297, 0.5405, 0.463], ["Si", 0.2478, 0.7384, 0.4632], ["Si", 0.5104, 0.0393, 0.4578], ["Si", 0.7189, 0.2426, 0.4497], ["Si", 0.478, 0.4735, 0.4549], ["Si", 0.7703, 0.771, 0.4632], ["Si", 0.1181, 0.3873, 0.4142], ["Si", 0.3704, 0.1291, 0.4079], ["Si", 0.1307, 0.8735, 0.4148], ["Si", 0.3761, 0.6279, 0.4141], ["Si", 0.6198, 0.3829, 0.4056], ["Si", 0.8745, 0.1269, 0.4136], ["Si", 0.6202, 0.8777, 0.419], ["Si", 0.8776, 0.6321, 0.4158], ["Si", 0.9999, 0.2531, 0.3675], ["Si", 0.2477, 0.9972, 0.3657], ["Si", 0.0029, 0.7514, 0.367], ["Si", 0.2506, 0.5028, 0.3667], ["Si", 0.4988, 0.2501, 0.3628], ["Si", 0.7466, 0.999, 0.368], ["Si", 0.5022, 0.7526, 0.3684], ["Si", 0.7569, 0.5069, 0.3662], ["Si", 0.125, 0.125, 0.32], ["Si", 0.375, 0.375, 0.32], ["Si", 0.125, 0.625, 0.32], ["Si", 0.375, 0.875, 0.32], ["Si", 0.625, 0.125, 0.32], ["Si", 0.875, 0.375, 0.32], ["Si", 0.625, 0.625, 0.32], ["Si", 0.875, 0.875, 0.32], ["Si", 0.0, 0.0, 0.2743], ["Si", 0.25, 0.25, 0.2743], ["Si", 0.0, 0.5, 0.2743], ["Si", 0.25, 0.75, 0.2743], ["Si", 0.5, 0.0, 0.2743], ["Si", 0.75, 0.25, 0.2743], ["Si", 0.5, 0.5, 0.2743], ["Si", 0.75, 0.75, 0.2743], ["Si", 0.125, 0.375, 0.2286], ["Si", 0.375, 0.125, 0.2286], ["Si", 0.125, 0.875, 0.2286], ["Si", 0.375, 0.625, 0.2286], ["Si", 0.625, 0.375, 0.2286], ["Si", 0.875, 0.125, 0.2286], ["Si", 0.625, 0.875, 0.2286], ["Si", 0.875, 0.625, 0.2286], ["Si", 0.0, 0.25, 0.1829], ["Si", 0.25, 0.0, 0.1829], ["Si", 0.0, 0.75, 0.1829], ["Si", 0.25, 0.5, 0.1829], ["Si", 0.5, 0.25, 0.1829], ["Si", 0.75, 0.0, 0.1829], ["Si", 0.5, 0.75, 0.1829], ["Si", 0.75, 0.5, 0.1829], ["Si", 0.125, 0.125, 0.1371], ["Si", 0.375, 0.375, 0.1371], ["Si", 0.125, 0.625, 0.1371], ["Si", 0.375, 0.875, 0.1371], ["Si", 0.625, 0.125, 0.1371], ["Si", 0.875, 0.375, 0.1371], ["Si", 0.625, 0.625, 0.1371], ["Si", 0.875, 0.875, 0.1371], ["Si", 0.9982, 0.0028, 0.0902], ["Si", 0.2484, 0.252, 0.0901], ["Si", 0.0039, 0.4957, 0.0903], ["Si", 0.2527, 0.7483, 0.0908], ["Si", 0.5012, 0.9971, 0.0902], ["Si", 0.7537, 0.2447, 0.0891], ["Si", 0.5023, 0.4967, 0.092], ["Si", 0.7497, 0.7466, 0.0917], ["Si", 0.1245, 0.3752, 0.0395], ["Si", 0.3744, 0.1239, 0.0459], ["Si", 0.1278, 0.8764, 0.0469], ["Si", 0.3763, 0.6186, 0.0455], ["Si", 0.6256, 0.3702, 0.0457], ["Si", 0.8731, 0.1201, 0.0381], ["Si", 0.6211, 0.8648, 0.0439], ["Si", 0.8776, 0.6201, 0.0469], ["Si", 0.0277, 0.2234, 0.9937], ["Si", 0.2339, 0.0164, 0.0007], ["Si", 0.9867, 0.7649, 0.0049], ["Si", 0.2767, 0.4818, 0.9957], ["Si", 0.4801, 0.2658, 0.0013], ["Si", 0.7694, 0.9557, 0.998], ["Si", 0.5239, 0.7095, 0.9986], ["Si", 0.7385, 0.5094, 0.0021], ["O", 0.1314, 0.1164, 0.9816], ["Hf", 0.7429, 0.8811, 0.7471], ["O", 0.8723, 0.6608, 0.5857], ["Hf", 0.2063, 0.9765, 0.6273], ["Hf", 0.8253, 0.435, 0.8903], ["Ga", 0.353, 0.3801, 0.6179], ["Ga", 0.3305, 0.1489, 0.5361], ["O", 0.7688, 0.8756, 0.6189], ["O", 0.8211, 0.0181, 0.7126], ["O", 0.9743, 0.4957, 0.5114], ["Hf", 0.542, 0.3149, 0.7596], ["O", 0.0032, 0.7949, 0.8672], ["O", 0.3495, 0.3216, 0.7598], ["O", 0.437, 0.6558, 0.6894], ["O", 0.3916, 0.2874, 0.5672], ["Ga", 0.0451, 0.2359, 0.7588], ["Ga", 0.0318, 0.7327, 0.7354], ["Hf", 0.1142, 0.6639, 0.9018], ["O", 0.1711, 0.2665, 0.8421], ["O", 0.442, 0.7559, 0.7894], ["O", 0.6026, 0.859, 0.6966], ["O", 0.1022, 0.8702, 0.7712], ["O", 0.4699, 0.7174, 0.947], ["Hf", 0.672, 0.0286, 0.5963], ["O", 0.6834, 0.6097, 0.6529], ["O", 0.6398, 0.2081, 0.5714], ["O", 0.3764, 0.3656, 0.4655], ["O", 0.1372, 0.0267, 0.87], ["O", 0.8121, 0.335, 0.6488], ["O", 0.6555, 0.0817, 0.8626], ["Hf", 0.9102, 0.4952, 0.5725], ["O", 0.9551, 0.5717, 0.8831], ["O", 0.6995, 0.965, 0.9494], ["Ga", 0.608, 0.6873, 0.6985], ["Ga", 0.7923, 0.2263, 0.544], ["O", 0.9019, 0.0633, 0.8701], ["O", 0.8785, 0.104, 0.6329], ["O", 0.3673, 0.1453, 0.8824], ["O", 0.2489, 0.6345, 0.774], ["O", 0.9682, 0.1245, 0.7955], ["O", 0.3747, 0.3691, 0.9868], ["Hf", 0.9156, 0.9297, 0.6592], ["Hf", 0.7658, 0.2023, 0.6976], ["O", 0.9619, 0.2306, 0.7045], ["Ga", 0.4697, 0.9214, 0.8041], ["O", 0.1161, 0.1513, 0.6101], ["O", 0.9866, 0.6326, 0.7843], ["O", 0.5177, 0.4274, 0.6176], ["Hf", 0.009, 0.9507, 0.8266], ["Hf", 0.4226, 0.876, 0.5569], ["Ga", 0.389, 0.6739, 0.628], ["O", 0.7261, 0.458, 0.5772], ["O", 0.5388, 0.2013, 0.957], ["O", 0.3384, 0.8905, 0.7188], ["O", 0.0836, 0.3961, 0.7581], ["O", 0.6145, 0.8951, 0.552], ["O", 0.9217, 0.3087, 0.8535], ["O", 0.1398, 0.6379, 0.4773], ["O", 0.3056, 0.8188, 0.6152], ["Hf", 0.0446, 0.1931, 0.8819], ["Hf", 0.7012, 0.7335, 0.577], ["O", 0.2851, 0.5413, 0.6191], ["O", 0.7052, 0.7696, 0.8558], ["Hf", 0.788, 0.1795, 0.8312], ["O", 0.818, 0.059, 0.5472], ["O", 0.2487, 0.3466, 0.667], ["O", 0.2612, 0.5488, 0.9439], ["Hf", 0.6508, 0.9199, 0.8889], ["O", 0.3108, 0.0873, 0.6674], ["Ga", 0.3104, 0.6757, 0.8311], ["Hf", 0.5274, 0.2535, 0.8927], ["Hf", 0.3071, 0.9675, 0.8896], ["Ga", 0.4265, 0.5705, 0.9188], ["O", 0.4915, 0.9848, 0.6145], ["O", 0.3258, 0.79, 0.5066], ["O", 0.0339, 0.4515, 0.6263], ["O", 0.4778, 0.904, 0.8694], ["O", 0.5315, 0.4945, 0.5057], ["O", 0.7281, 0.7103, 0.5108], ["Hf", 0.9969, 0.0698, 0.5632], ["Hf", 0.3174, 0.1952, 0.8138], ["O", 0.2791, 0.0121, 0.5662], ["O", 0.8834, 0.8619, 0.9859], ["O", 0.195, 0.1419, 0.7497], ["O", 0.4924, 0.4211, 0.908], ["O", 0.7015, 0.3053, 0.8721], ["O", 0.7471, 0.5438, 0.8422], ["Ga", 0.1949, 0.9736, 0.7349], ["O", 0.4442, 0.0323, 0.5086], ["O", 0.6311, 0.3484, 0.7001], ["O", 0.0327, 0.9234, 0.6016], ["O", 0.2179, 0.2128, 0.4989], ["O", 0.6787, 0.6972, 0.7572], ["O", 0.7441, 0.3198, 0.4972], ["O", 0.4945, 0.2516, 0.8223], ["O", 0.8629, 0.8602, 0.7998], ["Ga", 0.3409, 0.7247, 0.7343], ["O", 0.642, 0.1019, 0.6616], ["O", 0.0944, 0.9546, 0.6843], ["O", 0.614, 0.9665, 0.781], ["O", 0.7898, 0.4557, 0.9543], ["O", 0.4706, 0.1538, 0.7245], ["O", 0.7228, 0.2239, 0.768], ["O", 0.1854, 0.5558, 0.8498], ["Ga", 0.3096, 0.2251, 0.7086], ["O", 0.1424, 0.6549, 0.6958], ["Hf", 0.8738, 0.6907, 0.8359], ["Hf", 0.5712, 0.3768, 0.5537], ["Ga", 0.1234, 0.5203, 0.7934], ["O", 0.9992, 0.2695, 0.9413], ["O", 0.4495, 0.6182, 0.8592], ["Ga", 0.6737, 0.4408, 0.6481], ["O", 0.057, 0.706, 0.9618], ["O", 0.546, 0.4892, 0.778], ["O", 0.6386, 0.6152, 0.9888], ["O", 0.8773, 0.8747, 0.4732], ["O", 0.9381, 0.2758, 0.569], ["O", 0.5089, 0.71, 0.5869], ["O", 0.8945, 0.7914, 0.7065], ["Ga", 0.1585, 0.518, 0.6613], ["Hf", 0.5916, 0.6251, 0.8143], ["O", 0.3265, 0.007, 0.8083], ["Hf", 0.9915, 0.2665, 0.6386], ["Hf", 0.4883, 0.0078, 0.6818], ["O", 0.2477, 0.7839, 0.8749], ["O", 0.2935, 0.9588, 0.9547], ["O", 0.6188, 0.1404, 0.4675], ["O", 0.0436, 0.0298, 0.5022]]}, "definitions": "The barrier for holes is the channel's valence edge less the insulator's, and that for electrons is the insulator's conduction edge less the channel's. By our own rule, the glass's valence edge passes over one filled level for every 20 anions, which in oxides usually puts it 0.2 to 0.7 eV under the highest, and with nitrogen can put it further. Its conduction edge passes over up to as many empty levels that are spread over fewer than ten atoms.", "run_times": ["r²SCAN and HSE06 on the channel's crystal in our DFT code (8 atoms): 26 s on 16 vCPUs (Intel Xeon).", "melt, quench and vibrations of the glass with PET-MAD, 6 runs (112 atoms): 1,640 to 2,486 s each on 4 vCPUs (AMD EPYC).", "r²SCAN relaxation of the glass in our DFT code, 6 runs (112 atoms): 163 to 326 s each on 16 vCPUs (AMD EPYC, Intel Xeon).", "levels of the glass in our DFT code, once with HSE06 and twice with dielectric-dependent PBE0, 6 runs (112 atoms): 487 to 642 s each on 16 vCPUs (AMD EPYC).", "melt and quench of the insulator on the channel with PET-MAD, 10 runs (216 atoms): 595 to 1,636 s each on 16 vCPUs (AMD EPYC, Intel Xeon).", "r²SCAN relaxation of the stack in our DFT code, 10 runs (216 atoms): 131 to 555 s each on 16 vCPUs (AMD EPYC, Intel Xeon)."]}